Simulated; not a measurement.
{"formula": "TiRh3", "space_group": "Pm-3m", "property": "electric field gradients and quadrupole couplings", "method": {"name": "r²SCAN", "program": "dft", "known_error": "In our tests on 74 crystals, 83 quadrupole couplings of various elements lay typically 10% from the measured ones, and within 25% four times in five, though small ones can be far off."}, "notes": ["The gradients are for atoms at rest. Vzz is the tensor's principal value of largest size."], "caution": "The crystal's structure or ground state is in some doubt; see the notes after the results.", "values": {"sites": {"Ti": {"Vzz_1e21_V_per_m2": 0.0}, "Rh": {"Vzz_1e21_V_per_m2": -3.4, "asymmetry": 0.0, "Vzz_axis": "along ⟨100⟩"}}}, "structure": {"cell": {"a": 3.821}, "sites": [["Ti", "1a", 0, 0, 0], ["Rh", "3c", 0, 0.5, 0.5]], "relaxed_in": "r²SCAN", "starting_structure": "a measured one from the Crystallography Open Database"}, "ground_state": {"method": "r²SCAN", "program": "dft", "energy_above_hull_meV_per_atom": 0, "magnetic_order": "none"}, "notes_on_the_results": {"notes": ["By Löwdin's projections, Rh's d orbitals hold 8.25 electrons, and dxy + dx²−y² − (dxz + dyz)/2 − dz² is +0.06, with z along the axis of Vzz. These counts move charge from anions to cations, so they compare only between sites with like neighbours, and to about 0.03 electron. A positive imbalance makes Vzz more positive, but uneven p orbitals, which aren't counted, often outweigh it.", "The remaining notes are on the crystal's structure and ground state.", "Learned potentials relaxed some other structures of this formula and put them higher, and DFT didn't calculate them, so one may still be lower."]}, "run_times": {"this_property": ["r²SCAN single point with electric field gradients, 2 runs (4 atoms): 12 s (6,750 k-points) and 39 s (19,652 k-points) on 4 vCPUs (Intel Xeon).", "r²SCAN single point (4 atoms, 3,456 k-points): 11 s on 4 vCPUs (Intel Xeon).", "Together these used 4.1 vCPU-minutes."]}}